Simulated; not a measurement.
{"formula": "Sc3SnN", "space_group": "Pm-3m", "property": "orbital make-up of the electronic states", "method": {"name": "r²SCAN, with Löwdin's projections of the states", "program": "our DFT code", "known_error": "In our tests on 61 crystals, our DFT code and VASP agreed within 0.05 eV on a centre and 1 point on a share nine times in ten, but another choice of orbitals often changes a share by 10 to 60% of itself, and typically moves a centre by 0.1 eV, or by 0.3 for an early metal's d and 0.7 for a metal's p."}, "notes": ["Our DFT code projects the states on free atoms' orbitals, made orthogonal by Löwdin's method, and our own script averages over energy, so counts and shares are approximate.", "A shell's centre is the mean energy of the middle 80% of its filled states, over all its element's atoms, and its marks are the means around their 10% and 90% points. Its count includes its share of the bonds, so a formally empty shell has one too.", "What a shell has below the lowest energy that is counted, as in the 2s bands of N, O and F, is left out, so its count can be short.", "Energies are from the Fermi level, and states are counted down to −12 eV, or −17 for Sn 5s. A shell may have gaps between its marks, so its centre is a mean and needn't be a level. Weight in a distant band can pull a mark far out, and the centre too.", "Densities of states are of both spins, and are converged to about 5%, except beside narrow peaks and in dips. Those at the Fermi level are averaged over about 0.1 eV, so beside a steep edge they take in its tail.", "The rest of the states lies in shells that aren't named, such as most elements' outer s, or in no orbital, as between the atoms. Most metals' empty p shells aren't projected on, so their neighbours' counts and shares take in part of that weight.", "The d shell of Sc is wide enough to take in part of the neighbours' states, so its weight in the filled states and at the Fermi level can be too high.", "These states are calculated without spin–orbit coupling, which would split Sn 5p."], "structure": {"cell": {"a": 4.445}, "sites": [["Sc", "3c", 0, 0.5, 0.5], ["Sn", "1a", 0, 0, 0], ["N", "1b", 0.5, 0.5, 0.5]], "relaxed_in": "r²SCAN", "starting_structure": "a calculated one, made by putting other elements into a structure from the Materials Project or the Crystallography Open Database and relaxing it with the learned potential PET-OMat"}, "values": {"filled_shells": {"Sc 3d": {"electrons_per_atom": 1.8, "centre_eV": -2.57, "lower_mark_eV": -5.9, "upper_mark_eV": -0.2}, "Sn 5s": {"electrons_per_atom": 1.4, "centre_eV": -8.58, "lower_mark_eV": -9.1, "upper_mark_eV": -7.1}, "Sn 5p": {"electrons_per_atom": 3.4, "centre_eV": -3.12, "lower_mark_eV": -4.9, "upper_mark_eV": -2.3}, "N 2p": {"electrons_per_atom": 4.2, "centre_eV": -4.75, "lower_mark_eV": -5.8, "upper_mark_eV": -3.7}}, "states_at_the_fermi_level_per_eV_per_atom": 0.57, "mean_states_per_eV_per_atom_in_ranges_from_the_fermi_level": {"−1.5 to 0 eV": 0.27, "−0.3 to 0 eV": 0.55, "0 to 0.3 eV": 0.63, "0 to 1.5 eV": 1.03}, "shares_at_the_fermi_level_percent": {"Sc 3d": 88, "Sn 5p": 4, "N 2p": 2, "the rest": 6}, "states_at_the_fermi_level_per_eV_per_atom_of_its_element": {"Sc 3d": 0.84, "Sn 5s": 0.009, "Sn 5p": 0.12, "N 2p": 0.05}}, "ground_state": {"method": "r²SCAN", "program": "our DFT code", "energy_above_hull_meV_per_atom": 0, "magnetic_order": "none"}, "notes_on_the_results": {"notes": ["Within 1.5 eV of the Fermi level the density of states, per eV and atom and averaged over about 0.1 eV, is highest (2.35) at +0.85 eV. It stays above half of that from +0.63 to +1.03 eV. Within 1.5 eV of the Fermi level it is lowest (0.016) at −1.40 eV."]}, "run_times": {"this_property": ["Our DFT code, r²SCAN single point with density of states (5 atoms, 8×8×8 k-mesh, 15×15×15 k-mesh for the density of states): 14 s on 4 vCPUs (AMD EPYC)."]}}